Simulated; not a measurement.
{"formula": "Sr2OTe", "space_group": "P4/nmm", "property": "refractive index and optical absorption", "method": {"name": "r²SCAN+rVV10 by independent particles, moved to HSE06's gap, without excitons, local fields, phonons or spin–orbit coupling", "program": "dft", "known_error": "In our tests on 54 crystals with direct gaps over 1.2 eV, it missed the refractive index measured below the gap by 3% on average, while Abbe numbers were about a quarter too high, and absorption near the edge was often only half the measured."}, "notes": ["If p, d or f levels of Te form a band edge, spin–orbit coupling mixes them, which can brighten a weak or forbidden transition, though not one that parity forbids, and can shrink the spread between polarisations.", "The onsets share the error of HSE06's gap. In our tests on 150 semiconductors to which it gave 1 to 4 eV, HSE06 missed the measured gap by 0.3 eV on average, and was up to about 1 eV too narrow in ionic ones.", "The remaining notes are on the crystal's structure and ground state.", "The gap in r²SCAN+rVV10 is typically 20 to 30% too narrow, by our tests.", "With spin–orbit coupling a gap in r²SCAN+rVV10 is usually too narrow, so it needn't be nearer the real one than the gap without."], "caution": "Some of these results are doubtful; see the notes after them.", "structure": {"origin_choice": 2, "cell": {"a": 4.76, "c": 9.461}, "sites": [["Sr", "2a", 0.75, 0.25, 0], ["Sr", "2c", 0.25, 0.25, 0.3312], ["O", "2c", 0.25, 0.25, 0.0826], ["Te", "2c", 0.25, 0.25, 0.6928]], "relaxed_in": "r²SCAN+rVV10", "starting_structure": "a calculated one, made by putting other elements into a structure from the Materials Project or the Crystallography Open Database and relaxing it with the learned potential PET-OMat"}, "values": {"refractive_index_at_long_wavelengths": 2.18, "electronic_permittivity": 4.77, "refractive_index_at_589_nm": 2.3, "refractive_index_at_589_nm_by_polarisation": {"across c": 2.33, "along c": 2.23}, "birefringence_at_long_wavelengths": 0.068, "birefringence_at_589_nm": 0.098, "abbe_number": 14, "onset_of_direct_absorption_at_1_per_μm_eV": 3.22, "onset_above_band_gap_eV": 0.42, "onset_of_direct_absorption_at_10_per_μm_eV": 3.94, "direct_absorption_at_589_nm_per_μm": 0, "efficiency_of_an_ideal_solar_cell_0.5_μm_thick_by_direct_absorption_percent": 2.4}, "ground_state": {"method": "r²SCAN+rVV10", "program": "dft", "energy_above_hull_meV_per_atom": 1, "magnetic_order": "none"}, "notes_on_the_results": {"notes": ["Every transition is moved up by 0.49 eV, which makes the least direct gap 2.80 eV, as in HSE06. That is also its band gap.", "The transition across r²SCAN+rVV10's least direct gap, at Γ, is forbidden or nearly so: its Kane energy 2|p|²/m is under 0.01 eV. The first transition at that point whose mean Kane energy is 1 eV or more lies 0.41 eV higher.", "Direct absorption that is under 1 per μm, but can still matter in a thick piece, begins at the least direct gap of 2.80 eV.", "Some polarisation reaches 1 per μm at 3.21 eV, and at 3.99 eV all of them do, a spread of 0.78 eV. By axis, it is first reached at 3.21 eV across c and 3.99 eV along c.", "Up to 10 eV, the mean ε₂, smoothed, has peaks of 7.0 at 5.5 eV and 8.2 at 6.4 eV.", "Sunlight (AM1.5G) offers 3.1 mA/cm² above the band gap of 2.80 eV, of which a film 500 nm thick on a mirror, with no reflection at its front, absorbs 1.1. With only the radiative loss of a perfect absorber with that gap, a film's efficiency would be 2.4%.", "Spin–orbit coupling, which is left out, narrows the least direct gap by 0.22 eV, and may move the onsets by as much. The Abbe number would be lower, with the edge so near to blue light."]}, "run_times": {"this_property": ["HSE06 single point with band energies (8 atoms, 75 k-points, bands at 2 k-points): 21 s on 16 vCPUs (AMD EPYC).", "r²SCAN+rVV10 single point with independent-particle optics, 2 runs (8 atoms, 72 k-points): 15 s (1 k-point for the optics, 35 empty bands) and 84 s (59 empty bands) on 4 vCPUs (AMD EPYC).", "Together these used 12 vCPU-minutes."]}}